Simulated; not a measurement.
{"formula": "Ba2OSe", "space_group": "Pmn2_1", "property": "point defect", "of": {"defect": "F on Se's site"}, "method": {"name": "DD-RSH-CAM supercell at one k-point, with the atoms held where r²SCAN+rVV10 left them after a search in PBEsol, and corrected for its size", "program": "VASP 6.6.1, with our DFT code for the band gap and the permittivities, and pydefect 0.10.1 for the correction", "known_error": "Seventeen donors' levels were 0.19 eV from measured ones on average, but the six deeper than 0.1 eV were 0.4 off and the worst 1.7."}, "notes": ["Charges from +1 to −1 were calculated, in a supercell of 48 atoms whose images lie 10.7 Å apart. There, at one mean-value k-point, away from Γ, VASP relaxed eleven defect structures with PBEsol, and then, with r²SCAN+rVV10, the best at each charge that the defect held. A relaxation stops, often at its first step in the second functional, once it is predicted to gain under 4 meV more in the first or 8 meV in the second, and that gain is counted. One that runs out of steps may have up to 50 meV left. The size correction (after Kumagai and Oba) uses a static permittivity of 13 to 22 by axis.", "Only the nearest neighbours are listed, so longer bonds may be left out.", "In our tests on nine oxides of Zn, Cd or main-group metals, DD-RSH-CAM's gap was always wider than the measured one, by 0.7 eV on average. So this gap may be too wide, and levels may lie nearer one edge or both than is given.", "The remaining notes are on the crystal's structure and ground state.", "The gap in r²SCAN+rVV10 is typically 20 to 30% too narrow, by our tests."], "caution": "Some of these results are doubtful; see the notes after them.", "values": {"host_band_gap_eV": 3.63, "stable_charges": [1, 0], "transition_levels": [{"charges": "+1/0", "above_valence_band_eV": 3.35, "below_conduction_band_eV": 0.28}]}, "structure": {"cell": {"a": 4.107, "b": 8.483, "c": 6.553}, "sites": [["Ba", "2a", 0, 0.07, 0], ["Ba", "2a", 0, 0.6508, 0.0856], ["O", "2a", 0, 0.1251, 0.6207], ["Se", "2a", 0, 0.6479, 0.5933]], "relaxed_in": "r²SCAN+rVV10", "starting_structure": "a calculated one from the Open Quantum Materials Database"}, "ground_state": {"method": "r²SCAN+rVV10", "program": "our DFT code", "energy_above_hull_meV_per_atom": 104, "magnetic_order": "none"}, "notes_on_the_results": {"notes": ["VASP then ran DD-RSH-CAM on three of the defect's structures and on the perfect cell, with the atoms held. Those are the states that were stable in r²SCAN or might become so, and the hybrid hasn't tested any other charge. The valence-band top is the perfect cell's highest level, moved by r²SCAN's step from its k-point to the true top, and the gap of 3.6 eV is DD-RSH-CAM's by our DFT code. DD-RSH-CAM's share of exact exchange falls from 100% at short range to 22% at long range, which is the inverse of the crystal's electronic permittivity, and is half way between at 0.4 Å.", "As the Fermi level rises through the gap, the defect's charge goes from +1 to 0. (+1/0) lies 3.35 eV above the valence-band top and 0.28 eV below the conduction-band bottom. No negative state was found to be stable in the gap (though the crossing (0/−1) lies only 0.36 eV inside the conduction band).", "Counting from the valence-band top, the study from r²SCAN+rVV10's energies, in HSE06's gap of 2.9 eV, has (+1/0) at 2.74 eV. That puts (+1/0) 0.16 eV below HSE06's conduction-band bottom.", "At a charge of +1, it has 3 Ba at 2.67 Å, where Se had 6 Ba at 3.21 to 3.33 Å (of which 3 Ba are now 4.01 to 4.08 Å away), and lies 0.9 Å off the site. At a charge of 0, with one unpaired electron and 76% of the atoms' spin on four Ba, it has 3 Ba at 2.64 Å, where Se had 6 Ba at 3.21 to 3.33 Å (of which 3 Ba are now 3.78 to 4.09 Å away), and lies 1.2 Å off the site.", "At a charge of −1 the extra electrons spread widely from each of the search's usual starting structures that settled in PBEsol, whose conduction band lies too low. So four distorted starting structures were relaxed again at a k-point where that band lies 0.37 eV higher. None gave a settled structure with those electrons localised in the gap. A DX centre isn't ruled out.", "The remaining notes are on the crystal's structure and ground state.", "Another structure of this formula, one built by analogy with a form of Ba₂OTe, in space group P4/nmm, lies 75 meV per atom below the crystal."]}, "run_times": {"this_property": ["Our DFT code, r²SCAN DFPT permittivity and Born charges with their ground state (8 atoms, 72 k-points, further k-points of its own for the field's response): 21 s on 16 vCPUs (Intel Xeon).", "Our DFT code, RPA@r²SCAN dielectric matrix at one q-point with its ground state (8 atoms, 2 k-points, 952 empty bands, 150 eV screening cutoff): 12 s on 16 vCPUs (Intel Xeon).", "Our DFT code, DD-RSH-CAM single point (8 atoms, 54 k-points): 36 s on 16 vCPUs (Intel Xeon).", "Our DFT code, DD-RSH-CAM's screened stand-in single point with band energies (8 atoms, 54 k-points, bands at 4 k-points): 2.4 min on 16 vCPUs (Intel Xeon).", "Our DFT code, r²SCAN single point, 2 runs (8 atoms): 15 s (54 k-points) and 27 s (168 k-points) on 4 vCPUs (Intel Xeon).", "Our DFT code, r²SCAN single point with band energies, 3 runs (8 atoms): from 15 s (54 k-points, bands at 4 k-points) to 45 s (54 k-points, bands at 84 k-points) on 4 vCPUs (Intel Xeon), summing to 77 s.", "Our DFT code, HSE06 single point with band energies (8 atoms, 54 k-points, bands at 4 k-points): 80 s on 16 vCPUs (Intel Xeon).", "Our DFT code, r²SCAN DFPT Γ-point phonons, permittivity and Born charges with their ground state (8 atoms, 72 k-points, further k-points of its own for the field's response): 55 s on 16 vCPUs (Intel Xeon).", "pydefect, finite-size charge corrections, 12 runs: 2 to 3 s each on 4 vCPUs (AMD EPYC), summing to 27 s.", "Its runs, timed or not, include those on the perfect crystal, and the semilocal search for the defect's structures."]}}